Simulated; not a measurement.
{"film": "amorphous In–Zn oxide (In:Zn = 2:1)", "defect": "one H in an oxygen vacancy", "method": "Plane-wave PAW DFT in VASP 6.6.1, with the potentials In_d, Ga_d_GW, Zn, O and H, at 450 eV, in a periodic amorphous cell of about 72 metal atoms, made self-consistent at the one k-point (¼, ¼, ¼). Each run begins with a rough one in PBEsol, which in a charged cell gives a BRMIX warning, as it starts from neutral atoms. Every run is a single point at a structure that r²SCAN relaxed in our DFT code, in a cell that a learned potential had quenched. A defect's structure is a minimum from a search about one site. It needn't be the lowest there, nor its charge the stable one. The cell has one defect for about 100 O, and a uniform background cancels any charge. Its O are matched to the perfect film's by the least movement, which also names any vacant site, and a distance from the defect is from the nearest of that site and its H. r²SCAN and LAK are meta-GGAs, and HSE06 is a screened hybrid. A shift is a core electron's binding energy, as XPS sees it, less its element's mean in the perfect cell. An initial-state shift has no hole, and is that of the depth of r²SCAN's 1s level, for the metals too. A shift with the hole comes from the cost in total energy of taking an electron from one atom's O 1s, In 3d, Ga 2p or Zn 2p shell and out of the cell, while the valence electrons relax, without spin, and the atoms and the other core electrons are held. That cost less the 1s level's depth is set against its mean over eight O, or two atoms of that metal, drawn at random from the perfect cell, and the difference is added to the initial-state shift. A defect's cell is aligned with the perfect one on the levels of the half of the atoms that lie furthest from the defect. The atoms described are any hydroxyl's O, the nearest metal to any H on metal and, where electrons are trapped, the nearby metal or pair of metals whose spheres gain most s electrons in r²SCAN. Beside an H, those must also match the metals that hold the electrons in our DFT code. If that leaves no O or no metal, the most changed one is added, which is that within 4 Å whose 1s level the defect moves most, up or down. In, Ga and Zn count as bonded to O within 2.65, 2.35 and 2.5 Å, and to H within 2.45, 2.2 and 2.25, and H to O within 1.3.", "film's_making": "The film is modelled by 8 cubic, periodic and stoichiometric cells of 168 atoms, with no surface and no hydrogen of their own. A learned potential cooled each from a melt, at 30 K/ps from 1,900 to 700 K, at no pressure. Most compositions were cooled more slowly, but those like this one then tend to crystallise. r²SCAN relaxed the cells to zero pressure, though a cube keeps a shear stress of about 1 GPa, and aged them: it put a vacancy (neutral, and +2) or a proton at each O, or a hydride beside each metal atom, relaxed, undid that and relaxed again, and kept any form that was over 0.04 eV lower with no O–O or metal–metal bond. A wider search can still find lower ones. A sputtered or ALD film isn't made so, and its structure may differ.", "known_errors": "An initial-state shift can have the wrong sign beside a defect: in our first 450 or so defects, r²SCAN's hole added 0.4 to 1.0 eV at a hydroxyl, and took 0.3 to 1.0 eV from a metal with trapped electrons, 0.2 ± 0.1 from a hydride's metal and 0.1 ± 0.2 from an O beside a vacancy. Beside a charged defect that was alone, with no free carriers, the shifts would be roughly 0.2 eV higher for each positive charge and lower for each negative one, which can be 100% of them, and that isn't added. The few drawn atoms leave the zero of the shifts with a hole unsure by about 0.04 eV, or 8% of a shift of 0.5 eV. In five defects' cells, a cutoff of 600 eV or four k-points moved r²SCAN's shifts by at most 0.01 eV, or 2% of their mean size. Between gases, such shifts were within about 5% of those of PySCF with all electrons, though each metal had only two or three gases. No larger cell was tried, and no second code has repeated a film.", "lab_check": "Against hydroxyls' measured O 1s shifts in eight crystalline hydroxides and oxyhydroxides, r²SCAN's were 14% (0.16 eV) off on average, mostly too small, which passes our bar of 25%. LAK's and HSE06's were 12% off. In amorphous InGaZnO₄, ZnGa₂O₄ and ZnAl₂O₄, seven separations of O 1s from a metal's line, less the same in that metal's own oxide, were 92% (0.23 eV) off in r²SCAN, which misses that bar, though the sources themselves scatter by 0.1 to 0.3 eV. The shifts of metal–metal bonds in GaSe and InSe had the right sign and were 33% too small, but are too few for a test. No shift at a vacancy or a hydride was checked.", "series": "XPS shifts: single H atoms in oxygen vacancies in amorphous In–Zn oxide (In:Zn = 2:1)", "cell": {"name": "cell 2, site 166", "atoms_with_no_defect": "In48 Zn24 O96", "side_Å": 13.0, "film's_density_g/cm³": 6.48}, "charge": "+1", "hydrogen_is": "H on metal", "metals_about_the_vacant_site_in_the_perfect_film": "In3Zn", "atoms_within_4_Å_of_the_defect_or_described_below,_by_their_numbers_in_this_cell,_xyz_in_Å": "the vacant site: -0.08 -0.36 0.01; H 167: 0.00 0.00 0.00; Zn 65: -0.73 0.91 -1.12; In 29: -0.29 -0.95 2.00; In 11: 1.96 0.66 0.50; O 116: 1.86 -1.37 0.92; O 112: -1.30 -0.76 -2.15; In 35: -1.34 -2.48 -0.95; O 101: 0.96 0.67 2.45; O 91: -0.67 -2.84 0.99; O 161: -2.34 -0.33 1.77; O 105: -2.02 2.20 -0.25; O 95: 1.26 2.71 0.46; O 123: 2.65 1.17 -1.37; O 140: 0.53 -3.15 -1.52; O 149: -0.29 2.49 -2.24; In 12: 1.43 -3.40 0.46; Zn 51: 0.19 3.79 -0.85; In 38: 0.98 2.75 2.57", "atoms": [{"line": "O 1s of atom 116", "is": "the most changed O within 4 Å", "neighbours_(and_how_many_O_each_metal_has)": "In at 2.07 Å (5 O), In at 2.12 Å (6 O), In at 2.14 Å (5 O), In at 2.45 Å (5 O)", "from_the_defect_Å": 2.38, "in_the_perfect_film": "In at 2.07 Å (6 O), In at 2.09 Å (5 O), In at 2.11 Å (6 O)", "moved_from_there_Å": 0.87, "initial-state_shift_in_r²SCAN_eV": 0.0, "of_which_the_change_from_the_perfect_film_eV": 0.47, "shift_with_the_hole_eV": {"r²SCAN": 0.0, "LAK": 0.0, "HSE06": 0.03}}, {"line": "Zn 2p of atom 65", "is": "the nearest metal to an H on metal", "neighbours": "O at 1.99, 2.02 and 2.04 Å; H at 1.62 Å; nearest metal In at 2.90 Å", "from_the_defect_Å": 1.62, "in_the_perfect_film": "O at 1.91, 1.97, 2.04 and 2.07 Å; nearest metal In at 2.85 Å", "moved_from_there_Å": 0.07, "initial-state_shift_in_r²SCAN_eV": 0.65, "of_which_the_change_from_the_perfect_film_eV": 0.48, "shift_with_the_hole_eV": {"r²SCAN": 0.33, "LAK": 0.36, "HSE06": 0.33}}], "other_atoms_within_4_Å": {"columns": "the atom (and its neighbours), its distance from the defect in Å, its initial-state shift in r²SCAN, and the change in that from the perfect film, in eV", "rows": ["In 29 (5 O and 1 H, was 5 O) 2.08 0.12 0.19", "In 11 (5 O and 1 H, was 6 O) 2.13 -0.15 0.30", "O 112 (In2Zn2) 2.51 0.18 0.37", "In 35 (4 O, was 5 O) 2.64 0.38 0.50", "O 101 (In3) 2.72 -0.37 -0.17", "O 91 (In3Zn) 2.73 0.74 0.34", "O 161 (In2Zn) 2.86 0.13 0.06", "O 105 (In2Zn, was In3Zn) 3.00 -0.35 -0.11", "O 95 (In3Zn) 3.02 -0.12 -0.03", "O 123 (In2Zn) 3.21 -0.20 0.15", "O 140 (In3Zn) 3.24 0.14 0.14", "O 149 (In2Zn2) 3.36 0.02 -0.05", "In 12 (6 O) 3.43 0.16 0.12", "Zn 51 (4 O) 3.89 0.31 -0.02", "In 38 (5 O) 3.89 -0.13 -0.16"]}, "initial-state_shifts_in_r²SCAN_of_the_cell's_95_O": {"mean_change_from_the_perfect_film_of_the_10_within_4_Å_eV": 0.12, "greatest_eV": {"here": 0.74, "at_the_same_sites_in_the_perfect_film": 0.72}, "number_over_+0.8_eV": {"here": 0, "at_the_same_sites_in_the_perfect_film": 0}}, "rough_addition_to_the_shifts_beside_the_defect_if_it_were_alone,_with_no_background_or_free_carriers,_as_a_point_charge_in_the_film's_calculated_static_permittivity_eV": 0.18, "mean_seconds_for_one_hole_on_16_vCPUs,_with_the_last_two_starting_from_r²SCAN's_orbitals": {"the start in PBEsol": 218, "r²SCAN": 450, "LAK": 468, "HSE06": 2000}, "run_times": ["r²SCAN ground state, with core levels and field gradients, in VASP, 2 runs (168 atoms): 731 to 934 s each on 16 vCPUs (AMD EPYC, Intel Xeon).", "single points with a core hole in r²SCAN, then LAK, then HSE06, in VASP, 2 runs (168 atoms): 1,911 to 4,365 s each on 16 vCPUs (AMD EPYC, Intel Xeon).", "LAK ground state, with core levels and field gradients, in VASP (168 atoms): 987 s on 16 vCPUs (Intel Xeon).", "HSE06 ground state, with core levels and field gradients, in VASP (168 atoms): 3,276 s on 16 vCPUs (AMD EPYC)."]}